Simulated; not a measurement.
{"formula": "SrCu2O2", "space_group": "I4_1/amd", "property": "vacancy", "of": {"defect": "O vacancy", "charge": 0}, "method": {"name": "r²SCAN supercell, relaxed in a fixed cell", "program": "dft", "known_error": "In 25 pure metals the vacancy's energy was 0.3 eV from the measured one on average and up to 1.1 eV off, and O's in twelve oxides 0.8 eV and up to 1.9; no alloy or metallic compound was checked, and of magnetic compounds only two oxides, whose O vacancies were 0.3 and 0.9 eV too high."}, "notes": ["It is in a supercell of 80 atoms that repeats every 10.9 Å.", "In the compound the chemical potential of O is at most its element's, and wherever it is lower, the vacancy costs less by as much.", "Only the neutral defect was calculated, though in a crystal with a gap a charged one may cost less.", "The remaining notes are on the crystal's structure and ground state.", "r²SCAN binds monovalent Cu in oxides too weakly against divalent Cu and the metal, by about 0.1 eV for each Cu atom in our test against measurement. So it makes Cu₂O unstable against CuO and Cu, though the real one is stable.", "r²SCAN puts Cu's and Ag's filled d levels too high, so such a compound's gap is typically 0.8 to 1.5 eV too narrow, and can close."], "structure": {"origin_choice": 2, "cell": {"a": 5.459, "c": 9.795}, "sites": [["Sr", "4a", 0, 0.75, 0.125], ["Cu", "8d", 0, 0, 0.5], ["O", "8e", 0, 0.25, 0.1251]], "relaxed_in": "r²SCAN", "starting_structure": "a calculated one from the Materials Project"}, "values": {"formation_energy_with_its_atom_put_in_its_element_eV": 4.23, "the_same_with_no_atom_moved_eV": 4.75, "element_as": "O₂ molecules", "change_of_net_moment_muB": 0.0}, "ground_state": {"method": "r²SCAN", "program": "dft", "energy_above_hull_meV_per_atom": 29, "magnetic_order": "none"}, "notes_on_the_results": {"notes": ["Relaxing moves the nearest atoms: 2 Cu by 0.26 Å inwards on average.", "The crystal's gap in r²SCAN is 2.12 eV, and the vacancy leaves no level deep in it, and no free electrons or holes. Its filled levels lie in the valence band or near it, so any electrons that it frees lie that low, which doesn't rule out a deep donor.", "A learned potential (PET-OMat) gave DFT its first guess, and found no other low minimum by pushing the atoms around this vacancy."]}, "run_times": {"this_property": ["The learned potential PET-OMat, relaxations of a supercell with a vacancy (79 atoms, 1 defect position): 56 s on 16 vCPUs (Intel Xeon).", "r²SCAN relaxation in a fixed cell, 2 runs (9 k-points, 5 steps): 53 s (80 atoms) and 59 s (79 atoms) on 16 vCPUs (AMD EPYC).", "r²SCAN single point, 4 runs (79 atoms): from 32 s (9 k-points) to 2.4 min (9 k-points, spin-polarised) on 16 vCPUs, summing to 4.6 min.", "r²SCAN single point, 2 runs (10 atoms): 6 s (72 k-points) and 8 s (128 k-points) on 4 vCPUs (AMD EPYC).", "Together these used 2.0 vCPU-hours.", "Its runs, timed or not, include those on the perfect crystal, but not any shared ones behind its element's energy."]}}